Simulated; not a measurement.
{"formula": "IBrCl2", "space_group": "P-1", "property": "effective masses", "method": {"name": "r²SCAN+rVV10 without spin–orbit coupling or phonons, as the bare bands' conductivity masses, averaged over each edge's carriers at 300 K", "program": "The DFT code and BoltzTraP2 26.3.1", "known_error": "We have no test on crystals of molecules, whose masses depend strongly on the functional, and whose real carriers often hop as small polarons."}, "notes": ["A carrier's mass is the harmonic mean over directions.", "The distance to the next band is the least at one k-point, among the states within 0.1 eV of the edge.", "Spin–orbit coupling on its heavy atoms can change the masses markedly.", "Coordinates of k are in the reciprocal axes of the conventional cell."], "caution": "The crystal's structure or ground state is in some doubt; see the notes after the results.", "structure": {"cell": {"a": 5.419, "b": 5.735, "c": 8.548, "alpha": 73.89, "beta": 78.53, "gamma": 82.03}, "sites": [["I", "2i", 0.1888, 0.5072, 0.1794], ["Br", "2i", 0.238, 0.2317, 0.4597], ["Cl", "2i", 0.1236, 0.789, 0.8606], ["Cl", "2i", 0.4714, 0.7876, 0.1909]], "relaxed_in": "r²SCAN+rVV10", "starting_structure": "a calculated one, made by putting other elements into a structure from the Materials Project or the Crystallography Open Database and relaxing it with the learned potential PET-OMat"}, "values": {"electron_mass_mₑ": 0.67, "electron_masses_by_direction_mₑ": {"at 18° from [1−11]": 0.32, "at 18° from [110]": 0.82, "at 24° from [1−10]": 12}, "electron_density_of_states_mass_mₑ": 1.8, "effective_density_of_conduction_states_at_300_K_per_cm3": 6.3e+19, "conduction_bottom_at": "near k = (0.2, 0.34, −0.21)", "distance_to_the_next_conduction_band_eV": 0.21, "hole_mass_mₑ": 2.1, "hole_masses_by_direction_mₑ": {"at 19° from [101]": 1.1, "at 14° from [1−1−1]": 2.9, "at 26° from the normal to the ac plane": 6.1}, "hole_density_of_states_mass_mₑ": 2.8, "effective_density_of_valence_states_at_300_K_per_cm3": 1.2e+20, "valence_top_at": "zone-boundary point k = (0.5, 0, 0.5)", "distance_to_the_next_valence_band_eV": 0.37}, "ground_state": {"method": "r²SCAN+rVV10", "program": "dft", "energy_above_hull_meV_per_atom": 1, "magnetic_order": "none"}, "notes_on_the_results": {"notes": ["The remaining notes are on the crystal's structure and ground state.", "In our tests on crystals of molecules, so narrow a gap in r²SCAN+rVV10 was typically 25 to 40% narrower than HSE06's, which may itself be too narrow."]}, "run_times": {"this_property": ["r²SCAN+rVV10 single point with band energies, 5 runs (8 atoms, 48 k-points): from 9 s (bands at 272 k-points) to 25 s (bands at 320 k-points) on 16 vCPUs (Intel Xeon), summing to 69 s.", "r²SCAN+rVV10 single point with band energies (8 atoms, 48 k-points, bands at 1 k-point): 19 s on 4 vCPUs (Intel Xeon).", "BoltzTraP2, band interpolation and Boltzmann transport (8 atoms, 5 bands, 653 irreducible k-points): 11 s on 4 vCPUs (Intel Xeon).", "Together these used 20 vCPU-minutes."]}}